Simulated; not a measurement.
{"formula": "SrCa5Mn4Ga2O16", "space_group": "Pm", "property": "electric field gradients and quadrupole couplings", "method": {"name": "r²SCAN+U (U = 1.7 eV on Mn)", "program": "dft", "known_error": "In our tests on 74 crystals, none a known magnet or with a U, 83 quadrupole couplings lay typically 10% from the measured ones, but small ones can be far off, and in four salts with nearly degenerate d orbitals Fe's Mössbauer splittings were mostly 1.6 to 3 times too large."}, "notes": ["The gradients are for atoms at rest. Vzz is the tensor's principal value of largest size. A coupling is the size of eQVzz/h, for the isotope's tabulated quadrupole moment Q (Stone, IAEA, INDC(NDS)-0833, 2021). A site's number counts its element's sites in the structure's order.", "The gradients are those of the magnetic state, whose order, uneven filling of the orbitals or slight distortion can give a site a gradient or an asymmetry that the structure's symmetry forbids. Where it makes a site's atoms differ, the largest is given. An NQR line leaves out the hyperfine field of that order, which would split it.", "The remaining notes are on the crystal's structure and ground state.", "r²SCAN+U can choose the wrong magnetic order, or give one to a crystal that really has none."], "caution": "Some of these results are doubtful; see the notes after them.", "structure": {"cell": {"a": 5.369, "b": 11.017, "c": 5.535, "beta": 89.95}, "sites": [["Sr", "1a", 0.0028, 0, -0.0003], ["Ca", "1a", 0.4977, 0, 0.4859], ["Ca", "2c", 0.0189, 0.31, 0.0257], ["Ca", "2c", 0.5174, 0.3088, 0.4684], ["Mn", "2c", 0.0054, 0.1714, 0.502], ["Mn", "2c", 0.5061, 0.1713, 0.9897], ["Ga", "1b", 0.0587, 0.5, 0.5702], ["Ga", "1b", 0.5587, 0.5, 0.922], ["O", "1a", 0.0077, 0, 0.5496], ["O", "1a", 0.5049, 0, 0.9233], ["O", "1b", 0.407, 0.5, 0.6173], ["O", "1b", 0.9073, 0.5, 0.8756], ["O", "2c", 0.2581, 0.1564, 0.249], ["O", "2c", 0.2597, 0.1975, 0.7408], ["O", "2c", 0.4792, 0.356, 0.0645], ["O", "2c", 0.7498, 0.1556, 0.2514], ["O", "2c", 0.7616, 0.1983, 0.755], ["O", "2c", 0.9792, 0.3561, 0.428]], "relaxed_in": "r²SCAN+U (U = 1.7 eV on Mn)", "starting_structure": "a calculated one from the Materials Project"}, "values": {"sites": {"Sr": {"Vzz_1e21_V_per_m2": 4.1, "asymmetry": 0.65, "isotope": "87Sr", "quadrupole_coupling_size_MHz": 30.2, "highest_NQR_line_MHz": 4.86}, "Ca1": {"Vzz_1e21_V_per_m2": -1.27, "asymmetry": 0.91, "isotope": "43Ca", "quadrupole_coupling_size_MHz": 1.25, "highest_NQR_line_MHz": 0.245}, "Ca2": {"Vzz_1e21_V_per_m2": 2.61, "asymmetry": 0.85, "isotope": "43Ca", "quadrupole_coupling_size_MHz": 2.57, "highest_NQR_line_MHz": 0.509}, "Ca3": {"Vzz_1e21_V_per_m2": 2.48, "asymmetry": 0.54, "isotope": "43Ca", "quadrupole_coupling_size_MHz": 2.45, "highest_NQR_line_MHz": 0.508}, "Mn1": {"Vzz_1e21_V_per_m2": 1.06, "asymmetry": 0.61, "isotope": "55Mn", "quadrupole_coupling_size_MHz": 8.48, "highest_NQR_line_MHz": 2.39}, "Mn2": {"Vzz_1e21_V_per_m2": 1.65, "asymmetry": 0.47, "isotope": "55Mn", "quadrupole_coupling_size_MHz": 13.2, "highest_NQR_line_MHz": 3.79}, "Ga1": {"Vzz_1e21_V_per_m2": -6.83, "asymmetry": 0.07, "Vzz_axis": "along b", "isotope": "69Ga", "quadrupole_coupling_size_MHz": 28.2, "highest_NQR_line_MHz": 14.1}, "Ga2": {"Vzz_1e21_V_per_m2": -6.8, "asymmetry": 0.13, "Vzz_axis": "along b", "isotope": "69Ga", "quadrupole_coupling_size_MHz": 28.1, "highest_NQR_line_MHz": 14.1}, "O1": {"Vzz_1e21_V_per_m2": 11.9, "asymmetry": 0.12, "isotope": "17O", "quadrupole_coupling_size_MHz": 7.35, "highest_NQR_line_MHz": 2.2}, "O2": {"Vzz_1e21_V_per_m2": 11.6, "asymmetry": 0.15, "isotope": "17O", "quadrupole_coupling_size_MHz": 7.17, "highest_NQR_line_MHz": 2.14}, "O3": {"Vzz_1e21_V_per_m2": 7.24, "asymmetry": 0.71, "isotope": "17O", "quadrupole_coupling_size_MHz": 4.48, "highest_NQR_line_MHz": 1.24}, "O4": {"Vzz_1e21_V_per_m2": 7.17, "asymmetry": 0.72, "isotope": "17O", "quadrupole_coupling_size_MHz": 4.44, "highest_NQR_line_MHz": 1.23}, "O5": {"Vzz_1e21_V_per_m2": 10.2, "asymmetry": 0.08, "isotope": "17O", "quadrupole_coupling_size_MHz": 6.33, "highest_NQR_line_MHz": 1.9}, "O6": {"Vzz_1e21_V_per_m2": 9.99, "asymmetry": 0.06, "isotope": "17O", "quadrupole_coupling_size_MHz": 6.18, "highest_NQR_line_MHz": 1.85}, "O7": {"Vzz_1e21_V_per_m2": 8.39, "asymmetry": 0.28, "isotope": "17O", "quadrupole_coupling_size_MHz": 5.19, "highest_NQR_line_MHz": 1.53}, "O8": {"Vzz_1e21_V_per_m2": 10.2, "asymmetry": 0.14, "isotope": "17O", "quadrupole_coupling_size_MHz": 6.34, "highest_NQR_line_MHz": 1.9}, "O9": {"Vzz_1e21_V_per_m2": 9.97, "asymmetry": 0.08, "isotope": "17O", "quadrupole_coupling_size_MHz": 6.17, "highest_NQR_line_MHz": 1.85}, "O10": {"Vzz_1e21_V_per_m2": 8.32, "asymmetry": 0.28, "isotope": "17O", "quadrupole_coupling_size_MHz": 5.15, "highest_NQR_line_MHz": 1.52}}}, "ground_state": {"method": "r²SCAN+U", "program": "dft", "energy_above_hull_meV_per_atom": 2, "magnetic_order": "ferromagnetic", "kind_of_order_is_decided_in_this_method": false}, "notes_on_the_results": {"notes": ["By Löwdin's projections, Ga1's p orbital along the axis of Vzz holds 0.48 electrons, and the two across it 0.43 each on average; Ga2's p orbital along the axis of Vzz holds 0.48 electrons, and the two across it 0.43 each on average. These counts move charge from anions to cations, so they compare only between sites with like neighbours, and to about 0.03 electron. In our tests an imbalance of under 0.2 electron followed the gradient poorly.", "At Sr, Ca1, Ca2, Ca3, Mn1, Mn2, O1, O2, O3, O4, O5, O6, O7, O8, O9 and O10, a coarser mesh of k-points may change the gradient by up to a quarter, or by 0.04 × 10²¹ V/m² where it is small.", "Where the asymmetry is near 1, Vzz's sign and axis say little.", "The remaining notes are on the crystal's structure and ground state.", "The magnetic order is undecided, since the lowest states are too close to rank with confidence.", "The electrons with a U may settle in several states, and this is the lowest that a search found in this cell.", "The crystal comes out as a metal with its U, which suits insulators: a U favours moments, and an order of charges or orbitals that would open a gap can be missed."]}, "run_times": {"this_property": ["r²SCAN+U single point with electric field gradients, 2 runs (28 atoms, spin-polarised): 2.0 min (180 k-points) and 3.7 min (294 k-points) on 16 vCPUs (AMD EPYC).", "r²SCAN+U single point (28 atoms, 320 k-points, spin-polarised): 3.3 min on 16 vCPUs (AMD EPYC).", "Together these used 2.4 vCPU-hours."]}}